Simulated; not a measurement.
{"formula": "UO2Br2·3H2O", "space_group": "P2_1/c", "property": "spin–orbit splittings at the band edges", "method": {"name": "r²SCAN with spin–orbit coupling", "program": "dft", "known_error": "In our tests on 11 semiconductors with no atom heavier than tellurium, r²SCAN's split-off energies were typically 5% under the measured ones (in Carrier and Wei, arXiv:cond-mat/0403409), while its gaps are usually too narrow, and its spin splittings have had only one test against measurement (Sakano et al., arXiv:1205.3005)."}, "notes": ["The bands, and so the gap, were made self-consistent with spin–orbit coupling, with no atom moved.", "The crystal has an inversion, which with time reversal keeps every level twofold, so no band's spins are split.", "Coordinates of k are in the reciprocal axes of the conventional cell.", "The remaining notes are on the crystal's structure and ground state.", "Where empty 5f levels set the gap, that in r²SCAN+rVV10 can be far narrower than a hybrid functional's, and we haven't tested it against measurement.", "With spin–orbit coupling a gap in r²SCAN+rVV10 is usually too narrow, so it needn't be nearer the real one than the gap without."], "values": {"r²SCAN_gap_without_the_coupling_eV": 2.02, "r²SCAN_gap_with_the_coupling_eV": 1.73, "valence_top_at": "Γ", "conduction_bottom_at": "zone-boundary point k = (0.5, 0, 0)", "valence_spin_splitting_meV": 0, "valence_spin_splitting_coefficient_α_eV_Å": 0, "conduction_spin_splitting_meV": 0, "conduction_spin_splitting_coefficient_α_eV_Å": 0}, "structure": {"cell": {"a": 9.506, "b": 6.407, "c": 12.786, "beta": 91.19}, "sites": [["U", "4e", 0.244, 0.087, 0.4197], ["O", "4e", 0.0912, 0.2355, 0.4421], ["O", "4e", 0.1423, 0.7635, 0.9166], ["O", "4e", 0.2038, 0.5589, 0.0949], ["O", "4e", 0.3626, 0.2173, 0.0535], ["O", "4e", 0.4005, 0.5599, 0.9038], ["H", "4e", 0.0466, 0.7001, 0.3948], ["H", "4e", 0.2039, 0.6343, 0.383], ["H", "4e", 0.1642, 0.6964, 0.1072], ["H", "4e", 0.2523, 0.516, 0.1596], ["H", "4e", 0.3126, 0.1403, 0.1077], ["H", "4e", 0.4535, 0.2365, 0.5822], ["Br", "4e", 0.1369, 0.0185, 0.2071], ["Br", "4e", 0.3731, 0.0703, 0.8102]], "relaxed_in": "r²SCAN+rVV10", "starting_structure": "a calculated one from the Materials Project"}, "ground_state": {"method": "r²SCAN+rVV10", "program": "dft", "energy_above_hull_meV_per_atom": 0, "magnetic_order": "none"}, "notes_on_the_results": {"notes": ["Without the coupling, neither edge is a threefold level that lies clear of the other bands, so no split-off energy is given."]}, "run_times": {"this_property": ["r²SCAN single point, 2 runs (56 atoms): 10 s (12 k-points) and 11 s (48 k-points) on 16 vCPUs.", "r²SCAN single point with band energies, 2 runs (56 atoms, 12 k-points): 28 s (bands at 44 k-points) and 48 s (bands at 46 k-points) on 16 vCPUs (Intel Xeon).", "r²SCAN+SOC single point with band energies (56 atoms, 12 k-points, with a search for the band edges over many further k-points): 58 s on 16 vCPUs (Intel Xeon).", "Together these used 41 vCPU-minutes."]}}